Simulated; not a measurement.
{"formula": "Cu4TiSe4", "space_group": "I-42m", "property": "orbital make-up of the electronic states", "method": {"name": "r²SCAN, with Löwdin's projections of the states", "program": "our DFT code", "known_error": "In our tests on 61 crystals, our DFT code and VASP agreed within 0.05 eV on a centre and 1 point on a share nine times in ten, but another choice of orbitals often changes a share by 10 to 60% of itself, and typically moves a centre by 0.1 eV, or by 0.3 for an early metal's d and 0.7 for a metal's p."}, "notes": ["Our DFT code projects the states on free atoms' orbitals, made orthogonal by Löwdin's method, and our own script averages over energy, so counts and shares are approximate.", "A shell's centre is the mean energy of the middle 80% of its filled states, over all its element's atoms, and its marks are the means around their 10% and 90% points. Its count includes its share of the bonds, so a formally empty shell has one too.", "Energies are from the valence-band top, and states are counted down to −12 eV, or −17 for Ti 3d and Se 4p. A shell may have gaps between its marks, so its centre is a mean and needn't be a level. Weight in a distant band can pull a mark far out, and the centre too.", "The shares of the highest filled and the lowest empty state are means over any states that are degenerate with them. Those within 0.3 eV can differ, since a flatter band nearby can outweigh that state.", "The rest of the states lies in shells that aren't named, such as most elements' outer s, or in no orbital, as between the atoms. Most metals' empty p shells aren't projected on, so their neighbours' counts and shares take in part of that weight.", "These states are calculated without spin–orbit coupling, which would split Se 4p.", "The remaining notes are on the crystal's structure and ground state.", "r²SCAN puts Cu's and Ag's filled d levels too high, so such a compound's gap is typically 0.6 to 1.1 eV too narrow, and can close."], "structure": {"cell": {"a": 5.627, "c": 11.209}, "sites": [["Cu", "4c", 0, 0.5, 0], ["Cu", "4e", 0, 0, 0.2472], ["Ti", "2a", 0, 0, 0], ["Se", "8i", 0.2506, 0.2506, 0.375]], "relaxed_in": "r²SCAN", "starting_structure": "a calculated one, made by putting other elements into a structure from the Materials Project or the Crystallography Open Database and relaxing it with the learned potential PET-OMat"}, "values": {"filled_shells": {"Cu 3d": {"electrons_per_atom": 9.7, "centre_eV": -2.05, "lower_mark_eV": -3.8, "upper_mark_eV": -0.9}, "Ti 3d": {"electrons_per_atom": 2.9, "centre_eV": -2.44, "lower_mark_eV": -6.5, "upper_mark_eV": -0.4}, "Se 4p": {"electrons_per_atom": 4.8, "centre_eV": -3.63, "lower_mark_eV": -5.3, "upper_mark_eV": -0.7}}, "shares_within_0.3_eV_of_the_valence_band_top_percent": {"Cu 3d": 45, "Se 4p": 40, "Ti 3d": 12, "the rest": 4}, "shares_within_0.3_eV_of_the_conduction_band_bottom_percent": {"Ti 3d": 66, "Se 4p": 13, "Cu 3d": 5, "the rest": 16}, "shares_of_the_highest_filled_state_percent": {"Se 4p": 54, "Cu 3d": 42, "Ti 3d": 1, "the rest": 3}, "shares_of_the_lowest_empty_state_percent": {"Ti 3d": 65, "Se 4p": 10, "Cu 3d": 4, "the rest": 21}}, "ground_state": {"method": "r²SCAN", "program": "our DFT code", "energy_above_hull_meV_per_atom": 0, "magnetic_order": "none"}, "run_times": {"this_property": ["Our DFT code, r²SCAN single point with density of states (9 atoms, 5×5×5 k-mesh, 11×11×11 k-mesh for the density of states): 24 s on 16 vCPUs (AMD EPYC)."]}}